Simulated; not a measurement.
{"formula": "Sr2SiO4", "space_group": "Pnma", "property": "effective masses", "method": {"name": "r²SCAN without spin–orbit coupling or phonons, as the bare bands' conductivity masses, averaged over each edge's carriers at 300 K", "program": "The DFT code and BoltzTraP2 26.3.1", "known_error": "In our tests against HSE06 with spin–orbit coupling, r²SCAN's mean masses were 8% off for the electrons of 12 semiconductors and 13% off for the holes of nine, which were mostly too light."}, "notes": ["A carrier's mass is the harmonic mean over directions.", "The distance to the next band is the least at one k-point, among the states within 0.1 eV of the edge.", "The remaining notes are on the crystal's structure and ground state.", "A real form can lie above another if it is made at high pressure or temperature. DFT can also misrank two forms, as r²SCAN puts rutile above anatase, and hcp Co above bcc.", "The gap in r²SCAN is typically 20 to 30% too narrow, by our tests."], "caution": "The crystal's structure or ground state is in some doubt; see the notes after the results.", "values": {"electron_mass_mₑ": 0.45, "electron_masses_by_direction_mₑ": {"along b": 0.41, "along c": 0.43, "along a": 0.54}, "electron_density_of_states_mass_mₑ": 0.45, "effective_density_of_conduction_states_at_300_K_per_cm3": 7.6e+18, "conduction_bottom_at": "Γ", "distance_to_the_next_conduction_band_eV": 0.89, "hole_mass_mₑ": 2.9, "hole_masses_by_direction_mₑ": {"along b": 2.1, "along a": 3.0, "along c": 4.2}, "hole_density_of_states_mass_mₑ": 3.0, "effective_density_of_valence_states_at_300_K_per_cm3": 1.3e+20, "valence_top_at": "Γ", "distance_to_the_next_valence_band_eV": 0.0}, "structure": {"cell": {"a": 7.076, "b": 5.601, "c": 9.82}, "sites": [["Sr", "4c", 0.0038, 0.25, 0.1965], ["Sr", "4c", 0.3449, 0.25, 0.9253], ["Si", "4c", 0.2788, 0.25, 0.5795], ["O", "4c", 0.0072, 0.25, 0.9259], ["O", "4c", 0.1844, 0.25, 0.426], ["O", "8d", 0.1982, 0.012, 0.6549]], "relaxed_in": "r²SCAN", "starting_structure": "a calculated one from the Materials Project"}, "ground_state": {"method": "r²SCAN", "program": "dft", "energy_above_hull_meV_per_atom": 6, "magnetic_order": "none"}, "notes_on_the_results": {"notes": ["The remaining notes are on the crystal's structure and ground state.", "The crystal lies 6 meV per atom above another structure of this formula, one from the Materials Project in space group P2_1/c."]}, "run_times": {"this_property": ["r²SCAN single point with band energies, 6 runs (28 atoms, 24 k-points): from 11 s (bands at 29 k-points) to 90 s (bands at 320 k-points) on 16 vCPUs, summing to 4.3 min.", "BoltzTraP2, band interpolation and Boltzmann transport (28 atoms, 10 bands, 404 irreducible k-points): 13 s on 4 vCPUs (AMD EPYC).", "Together these used 69 vCPU-minutes."]}}